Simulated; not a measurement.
{"formula": "Cs2Mg2W3O12", "space_group": "P2_13", "property": "band gap", "method": {"name": "HSE06, without phonons or spin–orbit coupling, but for the values that name the coupling", "program": "dft", "known_error": "In our tests on 35 oxides of early transition metals to which it gave over 4 eV, HSE06's gap was always wider than the measured one, mostly an edge of absorption, by 1.0 eV on average."}, "notes": ["HSE06's band edges were sought on its k-mesh, at points where the ground state's bands lie at or near their edges, and where its own levels pointed to a narrower gap. So a place that symmetry doesn't fix is usually taken from those bands, and is only rough.", "The change that spin–orbit coupling makes to the gap is from HSE06 made self-consistent with it.", "Coordinates of k are in the reciprocal axes of the conventional cell."], "values": {"band_gap_eV": 6.39, "gap_type": "indirect, but nearly direct", "valence_top_at": "near k = (0.22, 0, 0)", "conduction_bottom_at": "Γ", "least_direct_gap_eV": 6.41, "least_direct_gap_at": "Γ", "band_gap_with_spin_orbit_eV": 6.38, "least_direct_gap_with_spin_orbit_eV": 6.4}, "structure": {"cell": {"a": 10.913}, "sites": [["Cs", "4a", 0.0719, 0.0719, 0.0719], ["Cs", "4a", 0.2925, 0.2925, 0.2925], ["Mg", "4a", 0.5872, 0.5872, 0.5872], ["Mg", "4a", 0.8634, 0.8634, 0.8634], ["W", "12b", 0.0516, 0.7238, 0.1265], ["O", "12b", -0.0006, 0.0708, 0.3547], ["O", "12b", 0.0136, 0.9627, 0.8005], ["O", "12b", 0.0281, 0.8028, 0.2671], ["O", "12b", 0.0794, 0.2078, 0.7311]], "relaxed_in": "r²SCAN", "starting_structure": "a measured one from the Crystallography Open Database"}, "ground_state": {"method": "r²SCAN", "program": "dft", "energy_above_hull_meV_per_atom": 0, "band_gap_eV": 5.39, "band_gap_with_spin_orbit_eV": 5.37, "magnetic_order": "none"}, "notes_on_the_results": {"notes": ["At their nearest, the two edges' k-points lie 0.13 Å⁻¹ apart."]}, "run_times": {"this_property": ["HSE06 single point with band energies, 2 runs (76 atoms, 4 k-points): 45 s (bands at 1 k-point) and 71 s (bands at 3 k-points) on 32 vCPUs (AMD EPYC).", "HSE06+SOC single point with band energies (76 atoms, 4 k-points, bands at 1 k-point): 6.8 min on 32 vCPUs (AMD EPYC).", "Together these used 4.7 vCPU-hours."]}}